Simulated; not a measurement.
{"defect": "a vacancy of O", "passivant": "2 F", "place": "1.0 Å into the amorphous HfO₂ from interface 1, amorphous HfO₂ under amorphous SiO₂", "stack": "amorphous HfO₂ on amorphous SiO₂ (model 2)", "series": ["the passivants of one O vacancy (at O164, a vacancy of O) in a stack of amorphous HfO₂ on amorphous SiO₂ (model 2), by the passivant"], "model": "The clean cell has 225 atoms and is 11.0 × 11.0 Å in the plane. It repeats 12 Å of amorphous HfO₂ and 13 Å of amorphous SiO₂, with no vacuum. The periodic stack has 12 Å of amorphous HfO₂ and 13 Å of amorphous SiO₂, with two abrupt interfaces and no hydrogen. Both glasses were melted and quenched together, with walls to keep their cations from mixing, on the learned potential NEP89, and then annealed on the learned potential PET-MAD, while a restraint kept the layers from polarising along the normal. This one was chosen from 12 that r²SCAN relaxed, by their energies, gaps, built-in fields and odd coordinations. r²SCAN aged it by keeping whichever of 630 local disturbances lowered it, and relaxed its atoms and its period at a fixed area. It is one model of many possible local structures.", "method": "Plane-wave PAW DFT in our DFT code, with waves that fade out about a cutoff of 510 eV and end at 561, the one k-point (¼, ¼, ¼) and 0.01 eV of Gaussian smearing. The meta-GGA r²SCAN and the screened hybrid HSE06 each relaxed all the atoms, at a fixed lattice. The learned potential PET-MAD, which knows no charge, relaxed 36 starts of the bare defect and 58 with the passivant, and proposed their forms. Rough neutral single points, and then the relaxed states' orbitals, suggested which charges could be stable with the Fermi level between about -0.9 and 6.6 eV on HSE06's scale below. No charge past ±4 was tried, nor past ±2 in a cell that differs from the clean one only by an O atom or an added H. r²SCAN relaxed the likeliest forms, and any that were built by rule, with the charge +2, +1, 0 or −1 when bare and +2, +1 or 0 with the passivant. In each charge that the bare defect or the passivated one held, it also relaxed any new form among the lowest two that another learned potential found from those forms and 32 or more distortions. For the bare and the passivated defect that search had two rounds, whose starts and forms are counted together, repeats included. The second had more and other distortions, and handed up to twice as many forms to r²SCAN. HSE06 relaxed the lowest of them, and further starts. Each charge's lowest state was then solved again with a free spin and a search for lower electronic states. A charge counts only if it stays at the defect, and its periodic images are removed by this study's own solution of Komsa and Pasquarello's model for layered dielectrics. The single points are only of the charges that HSE06 holds. So small a cell can't show a shallow level. A layer's band edges are calculated apart, in the same functional on a k-mesh, and lined up by the potential at its inner atoms. They are the bulk material's, and lack a thin layer's confinement, though a monolayer's are those of the lone sheet. A crystal's have r²SCAN's shift from spin–orbit coupling, which nothing else has, and a glass's lie in the tails of its bands. No energy has vibrations or temperature.", "known_errors": "Against 10 measured activation energies of H₂'s reaction with dangling bonds and of the H's loss, with zero-point terms, HSE06 was 0.35 eV off on average (16% of their size). That missed our marks, but beat predicting no change between like cases. The others' mean misses were: HISS 0.36 eV (17%), r²SCAN 0.39 eV (18%). At the Si and Ge of a channel, its barriers counted from H₂ in the gas were on average 0.33 eV too low (21%), and its energies to free an H atom 0.48 eV too high (18%). Some of the measured barriers count from H₂ dissolved in the oxide, which could move that first error by 0.1 eV (6%) either way. Those are all in Si, SiGe, SiC or SiO₂, and no other material's, passivant's or step's energy was checked. r²SCAN's anharmonic X–H stretches were on average 2.6% from 12 measured ones, some of them on free surfaces. That failed our check, as it did no better between like cases than predicting no change. Against 10 measured levels of dangling bonds at Si and SiC under SiO₂, HSE06 was 0.58 eV off on average (28% of the gap). That failed our check, as it did no better between like cases than predicting no change. On Si its +1/0 levels were on average 0.31 eV too low (28%), and its 0/−1 levels 0.13 eV too high (12%). On SiC those of a C adatom over a second-layer C, which may not be the measured centre, were 2.01 eV too high (62%). Against 46 measured levels of main-group defects in bulk crystals, placed in the middle of such stacks' channels, HSE06 gave a value for 43, and was 0.13 eV off on average (7% of the gap). That missed our marks, but beat predicting no change between like cases. Against 24 measured levels of transition metals placed likewise, HSE06 was 0.18 eV off on average (13% of the gap). That passed our check. Against 9 measured levels in insulators, which are less surely assigned, HSE06 gave a value for 7, and was 0.54 eV off on average (8% of the insulator's calculated gap), mostly too low. That missed our marks, but beat predicting no change between like cases. Against 36 measured valence offsets at insulators, HSE06 was 0.73 eV off on average (36% of their size), mostly too low. That missed our marks, but beat predicting no change between like cases. HSE06's isotropic hyperfine couplings were a median of 22% from 9 measured ones. That missed our marks, but beat predicting no change between like cases. This stack's HSE06 barrier for holes from amorphous HfO₂ into amorphous SiO₂, as a mean over its interfaces, is 0.30 eV (30%) under the median of 2 laboratories' measurements. A 4×4 k-mesh moved r²SCAN's formation energies of seven defects by up to 0.03 eV (about 1%) in a stack on Si that is 12 Å wide, and a Si vacancy's by 0.18 eV (about 5%) in one of 11 Å. The search for forms had one round unless the method says two, and it can miss a lower one, above all in a glass. After one round, a harder search put some charge over 0.1 eV lower in r²SCAN in 18 of 70 random defects, by 0.55 eV on average (19% of those formation energies) and up to 1.3. After two, a third round did so in 8 of 50 others, by 0.47 eV on average (23% of those formation energies) and up to 1.0. A state with fewer than two unpaired electrons had our DFT code's light search for lower electronic states, and its standard one lowered none of 180 such states. In 139 defects, VASP's r²SCAN levels on the same structures differed by 0.02 eV on average (0.8% of the first layer's HSE06 gap). In 73 cases drawn at random, a wider search from another seed found a passivated form over 0.1 eV lower in r²SCAN for 21, by up to 3.44 eV (74% of its binding energy). In 69 cases, VASP's r²SCAN binding energy on the same structures differed by 0.03 eV on average (0.5%).", "notes": ["The lone interstitial: In HSE06's charge −1 it brings the new bonds Hf18–F226, Hf19–F226, Hf33–F226 and Hf38–O106. Charge +1 is lower in part of the gap, with holes in a new bond between two of the stack's anions beside the F. At the valence edge only the ion is used, since such a glass can trap holes in that way by itself.", "Bare: No vacancy was annealed. An ionic glass can close up around an ionised one, so charge +2 may reach lower forms, which would raise its levels. In two bulk cells of amorphous IGZO, anneals gained 0.5 to 0.9 eV, though much of that may have been the glass's own ageing.", "With the passivant: Other charges were tried only in r²SCAN, which gave none that HSE06 took up. This cell can't show a shallow level."], "conventions": "Edges, levels and orbitals count from each functional's own valence edge of amorphous HfO₂, where that layer comes nearest to the bare defect, though a lone interstitial inside that layer counts from the edge at its own place. A built-in field makes that edge vary with depth, which moves any energy that changes the charge. A binding energy is what it takes to remove the passivant, and a reaction energy is negative where passivation gives energy off. An energy at an edge or at mid-gap has the Fermi level there in amorphous HfO₂, and each defect in its lowest held charge. Atoms keep their numbers in the clean stack, added ones follow those, and z runs across the layers. Each near atom is at its periodic image nearest the defect, so a bond may cross the cell's edge. An IAO charge is an atom's charge in our DFT code's intrinsic atomic orbitals.", "band_edges_eV": {"HSE06": {"amorphous HfO₂": {"valence": 0.0, "conduction": 5.55}, "amorphous SiO₂": {"valence": -0.91, "conduction": 6.56}}, "HISS": {"amorphous HfO₂": {"valence": 0.0, "conduction": 6.36}, "amorphous SiO₂": {"valence": -1.03, "conduction": 7.51}}, "TASK": {"amorphous HfO₂": {"valence": 0.0, "conduction": 5.32}, "amorphous SiO₂": {"valence": -0.97, "conduction": 7.53}}, "r²SCAN": {"amorphous HfO₂": {"valence": 0.0, "conduction": 4.44}, "amorphous SiO₂": {"valence": -0.83, "conduction": 5.53}}}, "binding_energy_eV": {"against 2 free F atoms": {"with both in charge 0": {"HSE06": 12.2, "HISS": 12.59, "r²SCAN": 12.89}, "at the valence edge": {"HSE06": 4.54, "HISS": 3.75, "r²SCAN": 6.86}, "at mid-gap": {"HSE06": 10.09, "HISS": 10.11, "r²SCAN": 11.3}, "at the conduction edge": {"HSE06": 12.2, "HISS": 12.59, "r²SCAN": 12.89}}, "against 2 separate atoms of interstitial F, as found at one place 6.0 Å into the amorphous HfO₂": {"at the valence edge, with that as the fluoride ion": {"HSE06": 2.63, "r²SCAN": 2.72}, "at mid-gap, with that as the fluoride ion": {"HSE06": 2.63, "r²SCAN": 2.72}, "at the conduction edge, with that as the fluoride ion": {"HSE06": -0.81, "r²SCAN": -0.14}}}, "reaction_energy_at_mid-gap_eV": {"exchanging atoms with F₂ molecules": {"HSE06": -8.54, "HISS": -8.81, "r²SCAN": -9.59}, "from 2 HF, giving off H₂": {"HSE06": -2.73, "HISS": -2.73, "r²SCAN": -3.96}}, "effect on the gap of amorphous HfO₂": {"bare, it has a deep level in the gap; with the passivant, it is neutral across the gap": ["HSE06", "HISS", "r²SCAN"]}, "lowest_held_charges_as_the_Fermi_level_rises_through_that_gap": {"bare": {"HSE06": ["+2", "+1", "0"], "HISS": ["+2", "+1", "0"], "TASK": ["+2", "+1", "0"], "r²SCAN": ["+2", "+1", "0"]}, "passivated": {"HSE06": ["0"], "HISS": ["0"], "r²SCAN": ["0"]}}, "charge_transition_levels_eV": {"bare": {"+2/+1": {"HSE06": 3.8, "HISS": 4.37, "TASK": 3.4, "r²SCAN": 2.92}, "+1/0": {"HSE06": 3.87, "HISS": 4.47, "TASK": 3.52, "r²SCAN": 3.11}}, "passivated": "No deep level was found."}, "agreement_of_the_functionals": {"spread_of_the_binding_energy_at_mid-gap": "1.21 eV, or 12% of HSE06's binding energy", "all_give_the_reaction_with_the_elements_one_sign": true, "all_give_one_effect_on_the_gap": true}, "bare_at_mid-gap_in_HSE06": [{"charge": "+2", "net_spin_moment_mu_B": 0, "atoms": [{"atom": "Hf15", "bonds_angstrom": {"O176": 1.947, "O200": 2.041, "O167": 2.048, "O63": 2.063, "O118": 2.073, "O92": 2.66}, "iao_charge": 1.56, "iao_charge_in_the_clean_stack": 1.59}, {"atom": "Hf8", "bonds_angstrom": {"O176": 1.959, "O110": 2.0, "O203": 2.002, "O207": 2.019, "O224": 2.233}, "iao_charge": 1.63, "iao_charge_in_the_clean_stack": 1.64}, {"atom": "Hf7", "bonds_angstrom": {"O168": 1.937, "O200": 1.991, "O104": 2.178, "O107": 2.197, "O211": 2.201, "O52": 2.4}, "iao_charge": 1.68, "iao_charge_in_the_clean_stack": 1.67}, {"atom": "Hf21", "bonds_angstrom": {"O216": 1.962, "O43": 2.008, "O199": 2.012, "O180": 2.065, "O162": 2.09, "O185": 2.699}, "iao_charge": 1.6, "iao_charge_in_the_clean_stack": 1.62}, {"atom": "O176", "bonds_angstrom": {"Hf15": 1.947, "Hf8": 1.959}, "bond_angles_degrees": [151.6], "iao_charge": -0.73, "iao_charge_in_the_clean_stack": -0.81}, {"atom": "Hf24", "bonds_angstrom": {"O85": 1.996, "O207": 2.026, "O218": 2.085, "O162": 2.085, "O53": 2.099, "O158": 2.138}, "iao_charge": 1.53, "iao_charge_in_the_clean_stack": 1.55}], "distances_across_the_defect_angstrom": {"Hf15–Hf7": 3.71, "Hf15–Hf8": 3.79, "Hf8–Hf7": 4.27}, "new_bonds_angstrom": {"Hf15–O92": 2.66}, "broken_bonds_angstrom": {"Hf21–O176": 3.22, "Hf24–O176": 3.49}, "largest_move_of_a_host_atom_angstrom": {"within 5 Å": 1.15, "beyond": 0.26}, "localised_orbitals": [{"eV": 5.08, "spin": "both", "filling": 0.0, "share_on_the_near_atoms": 0.5, "largest_shares": {"Hf7": 0.26, "Hf31": 0.1, "O200": 0.06, "O168": 0.05}}, {"eV": 5.25, "spin": "both", "filling": 0.0, "share_on_the_near_atoms": 0.52, "largest_shares": {"Hf7": 0.3, "Hf31": 0.09, "Hf15": 0.06}}], "included_correction_for_periodic_images_eV": 0.15}], "passivated_in_HSE06": [{"charge": "0", "net_spin_moment_mu_B": 0, "atoms": [{"atom": "F226", "bonds_angstrom": {"Hf8": 2.186, "Hf15": 2.214, "Hf7": 2.303}, "bond_angles_degrees": [103.5, 106.9, 139.3], "iao_charge": -0.48}, {"atom": "F227", "bonds_angstrom": {"Hf7": 1.937}, "iao_charge": -0.5}, {"atom": "Hf15", "bonds_angstrom": {"O63": 2.054, "O176": 2.058, "O167": 2.065, "O118": 2.09, "O200": 2.102, "F226": 2.214}, "iao_charge": 1.62, "iao_charge_in_the_clean_stack": 1.59}, {"atom": "Hf8", "bonds_angstrom": {"O207": 2.002, "O203": 2.006, "O110": 2.013, "O176": 2.165, "F226": 2.186, "O224": 2.222}, "iao_charge": 1.66, "iao_charge_in_the_clean_stack": 1.64}, {"atom": "Hf7", "bonds_angstrom": {"F227": 1.937, "O168": 2.051, "O104": 2.203, "O200": 2.207, "O107": 2.229, "O211": 2.272, "F226": 2.303, "O52": 2.596}, "iao_charge": 1.7, "iao_charge_in_the_clean_stack": 1.67}], "distances_across_the_defect_angstrom": {"Hf15–Hf8": 3.46, "Hf15–Hf7": 3.63, "Hf8–Hf7": 4.21}, "new_bonds_angstrom": {"Hf7–F226": 2.3, "Hf7–F227": 1.94, "Hf8–F226": 2.19, "Hf15–F226": 2.21}, "largest_move_of_a_host_atom_angstrom": {"within 5 Å": 0.28, "beyond": 0.12}, "included_correction_for_periodic_images_eV": 0.0, "near_atoms_angstrom": {"Hf7": [-0.99, 0.61, -0.35], "F226": [1.07, -0.41, -0.55], "O52": [0.18, -0.08, 1.86], "O211": [-1.39, -1.6, 0.03], "O107": [0.14, 2.12, 0.83], "O200": [-0.67, -0.34, -2.32], "Si150": [1.04, 1.31, 1.93], "F227": [-2.17, 0.86, 1.16], "O104": [-0.79, 2.54, -1.39], "O110": [2.5, 1.06, 1.34], "Hf15": [1.05, -1.54, -2.46], "O168": [-2.83, 0.44, -1.23], "Hf8": [3.19, 0.07, -0.27], "Si146": [-2.44, -1.91, 1.21], "O224": [2.52, 1.79, -1.5], "O91": [-1.71, -1.75, 2.64], "O176": [3.01, -1.4, -1.85], "O63": [1.42, 0.08, -3.66], "O118": [0.16, -3.39, -2.08], "O212": [-3.94, -1.4, 1.14], "O203": [4.38, -1.08, 0.87], "O195": [-3.54, 3.15, -0.01], "O60": [-3.07, 0.79, 3.84], "O207": [4.8, 0.39, -1.4], "O167": [1.42, -2.75, -4.09], "O213": [-5.02, 0.96, 0.93], "O48": [-3.48, 3.19, 2.71]}}], "higher_forms_with_the_passivant": {"charge 0": {"r²SCAN": [{"eV_higher": 0.29, "net_spin_moment_mu_B": 0, "new_bonds_angstrom": {"Hf7–F226": 2.18, "Hf7–F227": 1.97, "Hf8–O42": 2.14, "Hf8–O213": 2.19, "Hf15–O216": 2.74, "Hf15–F226": 2.11, "Hf34–O180": 2.39}, "broken_bonds_angstrom": {"Hf8–O176": 3.58, "Hf35–O180": 2.89}}, {"eV_higher": 0.36, "net_spin_moment_mu_B": 0, "new_bonds_angstrom": {"Hf5–O120": 2.05, "Hf7–F226": 2.19, "Hf8–F226": 2.23, "Hf8–F227": 2.3, "Hf10–F227": 2.63, "Hf15–F226": 2.28, "Hf20–O42": 2.26, "Hf21–O185": 2.45, "Hf26–O215": 2.54, "Hf34–F227": 2.12}, "broken_bonds_angstrom": {"Hf5–O86": 3.27, "Hf10–O120": 3.08, "Hf21–O176": 3.07}}, {"eV_higher": 0.63, "net_spin_moment_mu_B": 0, "new_bonds_angstrom": {"Hf7–F226": 2.2, "Hf8–F226": 2.13, "Hf15–F226": 2.26, "Hf15–F227": 2.23, "Hf30–F227": 2.16}, "broken_bonds_angstrom": {"Hf5–O156": 2.97, "Hf7–O52": 2.93, "Hf30–O211": 3.73}}]}}, "charges_tried_and_not_held_with_the_passivant": {"r²SCAN": {"+2": "the charge or a change of bonds went elsewhere in the stack", "+1": "a hole lay in the stack's own filled states, wholly or in part"}}, "run_times": ["r²SCAN relaxation in our DFT code (225 atoms): 92 s on 16 vCPUs (AMD EPYC).", "search of the defect's forms with the learned potential PET-MAD, 6 runs (224 to 226 atoms): 170 to 453 s each on 16 vCPUs (AMD EPYC, Intel Xeon).", "r²SCAN single point with a search for lower states in our DFT code (225 atoms): 206 s on 16 vCPUs (AMD EPYC).", "r²SCAN rough single points on the proposed forms in our DFT code, 13 runs (224 to 226 atoms): 131 to 336 s each on 16 vCPUs (AMD EPYC 9755, Intel Xeon Platinum 8259CL, Intel Xeon Platinum 8488C).", "r²SCAN relaxation in our DFT code, 44 runs (224 to 226 atoms): 12 to 32 s each on one H100.", "relaxations with a learned potential, and not DFT, 12 runs (224 to 226 atoms): 6 to 24 s each on one shared H100.", "r²SCAN single point with a search for lower states in our DFT code, 6 runs (224 to 226 atoms): 15 to 24 s each on one H100.", "HSE06 relaxation in our DFT code (225 atoms): 489 s on 16 vCPUs (AMD EPYC).", "HSE06 single point with a search for lower states in our DFT code (225 atoms): 54 s on one H200.", "HSE06 relaxation in our DFT code, 12 runs (224 to 226 atoms): 18 to 60 s each on one H100.", "HSE06 single point with a search for lower states in our DFT code, 7 runs (224 to 226 atoms): 46 to 57 s each on one H100.", "HISS single point with a search for lower states in our DFT code, 4 runs (224 to 226 atoms): 63 to 77 s each on one H100.", "HISS single point with a search for lower states in our DFT code (225 atoms): 68 s on one H200.", "TASK single point with a search for lower states in our DFT code, 3 runs (224 atoms): 15 to 26 s each on one H100.", "TASK single point with a search for lower states in our DFT code (225 atoms): 221 s on 16 vCPUs (AMD EPYC)."]}